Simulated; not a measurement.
{"formula": "Cs2As2O5", "space_group": "P1", "property": "refractive index and optical absorption", "method": {"name": "r²SCAN by independent particles, moved to HSE06's gap, without excitons, local fields, phonons or spin–orbit coupling", "program": "dft", "known_error": "In our tests on 54 crystals with direct gaps over 1.2 eV, it missed the refractive index measured below the gap by 3% on average, while Abbe numbers were about a quarter too high, and absorption near the edge was often only half the measured."}, "notes": ["Coordinates of k are in the reciprocal axes of the conventional cell.", "The remaining notes are on the crystal's structure and ground state.", "The gap in r²SCAN is typically 20 to 30% too narrow, by our tests."], "caution": "The crystal's structure or ground state is in some doubt; see the notes after the results.", "values": {"refractive_index_at_long_wavelengths": 1.74, "electronic_permittivity": 3.01, "refractive_index_at_589_nm": 1.76, "refractive_index_at_589_nm_by_polarisation": {"at 24° from c": 1.73, "at 59° from b": 1.74, "at 11° from a": 1.82}, "birefringence_at_long_wavelengths": 0.083, "birefringence_at_589_nm": 0.092, "abbe_number": 38, "onset_of_direct_absorption_at_1_per_μm_eV": 5.47, "onset_above_band_gap_eV": 0.17, "onset_of_direct_absorption_at_10_per_μm_eV": 5.59, "direct_absorption_at_589_nm_per_μm": 0, "efficiency_of_an_ideal_solar_cell_0.5_μm_thick_by_direct_absorption_percent": 0.0}, "structure": {"cell": {"a": 5.131, "b": 7.056, "c": 6.637, "alpha": 60.44, "beta": 74.12, "gamma": 62.89}, "sites": [["Cs", "1a", 0, 0, 0], ["Cs", "1a", 0.2055, 0.2985, 0.3352], ["As", "1a", 0.4052, 0.5779, 0.6211], ["As", "1a", 0.7821, 0.7292, 0.7019], ["O", "1a", 0.078, 0.4699, 0.8342], ["O", "1a", 0.0891, 0.8454, 0.5232], ["O", "1a", 0.5171, 0.5654, 0.8615], ["O", "1a", 0.6046, -0.0605, 0.7936], ["O", "1a", 0.6743, 0.765, 0.454]], "relaxed_in": "r²SCAN", "starting_structure": "a guess, made by putting other elements into a known structure and scaling its cell"}, "ground_state": {"method": "r²SCAN", "program": "dft", "energy_above_hull_meV_per_atom": 42, "magnetic_order": "none"}, "notes_on_the_results": {"notes": ["Every transition is moved up by 0.81 eV, which makes the least direct gap 5.43 eV, as in HSE06. The band gap in HSE06 is 5.29 eV, and without phonons nothing is absorbed between the two.", "The transition across r²SCAN's least direct gap, at the zone-boundary point k = (0, 0.5, 0.5), is weak: its Kane energy 2|p|²/m is 0.82 eV, as a mean over polarisations. The first transition at that point whose mean Kane energy is 1 eV or more lies 1.65 eV higher.", "Some polarisation reaches 1 per μm at 5.43 eV, and at 5.56 eV all of them do, a spread of 0.13 eV. The first polarisation lies at 38° from c and the last at 31° from a, 82° apart.", "Up to 12 eV, the mean ε₂, smoothed by 0.1 eV, has peaks of 1.7 at 6.2 eV and 2.9 at 7.0 eV.", "The onsets share the error of HSE06's gap. In our tests on crystals other than halides to which it gave 4 to 6 eV, HSE06 missed 14 measured band gaps by 0.4 eV on average, nearly always too narrow, and 28 edges of absorption by as much, either way.", "The remaining notes are on the crystal's structure and ground state.", "The crystal's relaxation moved far from the starting structure."]}, "run_times": {"this_property": ["HSE06 single point with band energies (9 atoms, 36 k-points, bands at 7 k-points): 8 s on 16 vCPUs (AMD EPYC).", "r²SCAN single point with independent-particle optics (9 atoms, 96 k-points, 24-point k-mesh for the optics, 75 bands, k·p interpolation between the k-points): 55 s on 4 vCPUs (Intel Xeon).", "r²SCAN single point with independent-particle optics (9 atoms, 96 k-points, 1 k-point for the optics, 22 empty bands): 51 s on 4 vCPUs (Intel Xeon).", "Together these used 9.2 vCPU-minutes."]}}